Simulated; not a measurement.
{"formula": "YAgOSe", "space_group": "P4/nmm", "property": "effective masses", "method": {"name": "r²SCAN without spin–orbit coupling or phonons, as the bare bands' conductivity masses, averaged over each edge's carriers at 300 K", "program": "The DFT code and BoltzTraP2 26.3.1", "known_error": "In our tests against HSE06 with spin–orbit coupling, r²SCAN's mean masses were 8% off for the electrons of 12 semiconductors and 13% off for the holes of nine, which were mostly too light."}, "notes": ["A carrier's mass is the harmonic mean over directions.", "The distance to the next band is the least at one k-point, among the states within 0.1 eV of the edge.", "The remaining notes are on the crystal's structure and ground state.", "r²SCAN puts Cu's and Ag's filled d levels too high, so such a compound's gap is typically 0.6 to 1.1 eV too narrow, and can close."], "structure": {"origin_choice": 2, "cell": {"a": 3.94, "c": 9.43}, "sites": [["Ag", "2a", 0.75, 0.25, 0], ["Y", "2c", 0.25, 0.25, 0.3845], ["O", "2b", 0.75, 0.25, 0.5], ["Se", "2c", 0.25, 0.25, 0.7909]], "relaxed_in": "r²SCAN", "starting_structure": "a calculated one from the Open Quantum Materials Database"}, "values": {"electron_mass_mₑ": 0.28, "electron_masses_by_direction_mₑ": {"in the ab plane": 0.26, "along c": 0.33}, "electron_density_of_states_mass_mₑ": 0.27, "effective_density_of_conduction_states_at_300_K_per_cm3": 3.5e+18, "conduction_bottom_at": "Γ", "distance_to_the_next_conduction_band_eV": 1.59, "hole_mass_mₑ": 0.7, "hole_masses_by_direction_mₑ": {"in the ab plane": 0.55, "along c": 1.5}, "hole_density_of_states_mass_mₑ": 2.8, "effective_density_of_valence_states_at_300_K_per_cm3": 1.2e+20, "valence_top_at": "Γ", "distance_to_the_next_valence_band_eV": 0.0}, "ground_state": {"method": "r²SCAN", "program": "dft", "energy_above_hull_meV_per_atom": 25, "magnetic_order": "none"}, "notes_on_the_results": {"notes": ["Two bands meet at the valence top."]}, "run_times": {"this_property": ["r²SCAN single point with band energies, 3 runs (8 atoms, 64 k-points): from 7 s (bands at 1 k-point) to 13 s (bands at 149 k-points) on 4 vCPUs (AMD EPYC), summing to 29 s.", "r²SCAN single point with band energies, 4 runs (8 atoms, 64 k-points): from 7 s (bands at 253 k-points) to 9 s (bands at 320 k-points) on 16 vCPUs (AMD EPYC), summing to 32 s.", "BoltzTraP2, band interpolation and Boltzmann transport (8 atoms, 3 bands, 678 irreducible k-points): 44 s on 4 vCPUs (AMD EPYC).", "Together these used 13 vCPU-minutes."]}}